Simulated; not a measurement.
{"formula": "MoPt2GeSi2", "space_group": "Pmc2_1", "property": "electric field gradients and quadrupole couplings", "method": {"name": "r²SCAN", "program": "dft", "known_error": "These runs use's own PAW data, which differ from the ground state's."}, "notes": ["The gradients are for atoms at rest. Vzz is the tensor's principal value of largest size. A coupling is the size of eQVzz/h, for the isotope's tabulated quadrupole moment Q (Stone, IAEA, INDC(NDS)-0833, 2021). A site's number counts its element's sites in the structure's order.", "Spin–orbit coupling is left out, which can move the gradients at and beside Pt. In our tests it moved some heavy elements' by next to nothing, and Bi's in Bi₂Se₃ by over half."], "caution": "Some of these results are doubtful; see the notes after them.", "values": {"sites": {"Mo": {"Vzz_1e21_V_per_m2": -3.14, "asymmetry": 0.45, "isotope": "95Mo", "quadrupole_coupling_size_MHz": 1.67, "highest_NQR_line_MHz": 0.483}, "Pt1": {"Vzz_1e21_V_per_m2": 10.7, "asymmetry": 0.76, "Vzz_axis": "along a"}, "Pt2": {"Vzz_1e21_V_per_m2": 7.32, "asymmetry": 0.98}, "Ge": {"Vzz_1e21_V_per_m2": -7.77, "asymmetry": 0.52, "isotope": "73Ge", "quadrupole_coupling_size_MHz": 36.8, "highest_NQR_line_MHz": 6.0}, "Si1": {"Vzz_1e21_V_per_m2": -4.02, "asymmetry": 0.75}, "Si2": {"Vzz_1e21_V_per_m2": 3.93, "asymmetry": 0.77}}}, "structure": {"cell": {"a": 3.522, "b": 9.297, "c": 5.538}, "sites": [["Mo", "2a", 0, 0.1046, 0], ["Pt", "2a", 0, 0.2076, 0.4959], ["Pt", "2b", 0.5, 0.4626, 0.5014], ["Ge", "2a", 0, 0.3744, 0.8412], ["Si", "2b", 0.5, 0.0627, 0.6723], ["Si", "2b", 0.5, 0.2762, 0.1907]], "relaxed_in": "r²SCAN", "starting_structure": "a calculated one from the Open Quantum Materials Database"}, "ground_state": {"method": "r²SCAN", "program": "dft", "energy_above_hull_meV_per_atom": 10, "magnetic_order": "none"}, "notes_on_the_results": {"notes": ["By Löwdin's projections in the DFT code, Pt1's d orbitals hold 8.93 electrons, and dxy + dx²−y² − (dxz + dyz)/2 − dz² is −0.03, with z along the axis of Vzz; Pt2's d orbitals hold 8.95 electrons, and dxy + dx²−y² − (dxz + dyz)/2 − dz² is −0.08, with z along the axis of Vzz. These counts move charge from anions to cations, so they compare only between sites with like neighbours, and to about 0.03 electron. A positive imbalance makes Vzz more positive, but uneven p orbitals, which aren't counted, often outweigh it.", "The gradient at Pt1 and Pt2 is what is left of large parts that cancel.", "At Mo, Ge, Si1 and Si2, a coarser mesh of k-points may change the gradient by up to a quarter, or by 0.04 × 10²¹ V/m² where it is small.", "We haven't compared a gradient at Pt1 and Pt2 with measurement, so the known error doesn't cover it.", "Where the asymmetry is near 1, Vzz's sign and axis say little."]}, "run_times": {"this_property": ["r²SCAN single point with electric field gradients (12 atoms, 1,040 k-points): 3.1 min on 4 vCPUs (Intel Xeon).", "r²SCAN single point with electric field gradients on a coarser k-mesh as a check (12 atoms, 504 k-points): 93 s on 4 vCPUs (Intel Xeon).", "r²SCAN single point (12 atoms, 504 k-points): 26 s on 16 vCPUs (Intel Xeon).", "Together these used 26 vCPU-minutes."]}}